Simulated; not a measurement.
{"formula": "Mg3Rh4Ga", "space_group": "P4/mmm", "property": "optical response and colour of a metal", "method": {"name": "r²SCAN", "program": "dft", "known_error": "In our tests on 21 metals, its reflectance near 633 nm missed the measured one by 4 percentage points in the median, but by 19 to 28 in copper, TiN and AuAl₂, and in an earlier test by 38 in VN."}, "notes": ["The spectrum is that of independent particles, without local fields or spin–orbit coupling. The free electrons' damping isn't calculated, but taken as 0.1 eV. The transitions between bands are smeared by 0.1 eV, and their lifetimes, which would smooth peaks and dips, are left out.", "A reflectance is a flat surface's at normal incidence, and the colour is that of its mirror reflection in daylight. They and ε are means over polarisations. The film is free-standing and has that mean ε, and the sunlight is AM1.5G. The sphere is far smaller than the wavelength, and a value for a range is a mean over photon energy.", "The lowest plasmon is taken as the first energy at which ε₁ rises through zero with an ε₂ under 2, or under 5 if that zero is sharp. The strongest peak of energy loss can lie far higher. Over 8 eV ε₁ often grazes zero, so the plasmon can be many eV wide, and another zero could have counted. Its energy hasn't been tested against measurement."], "values": {"unscreened_plasma_energy_of_free_electrons_eV": 6.35, "polarisation_of_plasmon_and_onset": "none, as they are those of the mean ε", "lowest_plasmon_eV": 16.81, "interband_onset_eV": null, "reflectance_percent": {"450 nm": 49, "550 nm": 53, "633 nm": 53, "650 nm": 53}, "permittivity_at_633_nm": {"ε1": -3.2, "ε2": 14}, "interband_ε2": {"0.5 eV": 34, "0.75 eV": 25, "1 eV": 19, "1.25 eV": 11, "1.5 eV": 10, "2 eV": 14, "3 eV": 10, "5 eV": 4.9}, "plasmonic_quality_−ε1/ε2_at_633_nm": 0.22, "colour_CIELAB": {"L*": 77, "a*": 0, "b*": 3, "C*": 3}, "sunlight_absorbed_by_an_opaque_piece_percent": 36, "daylight_through_a_10_nm_film_percent": 32, "width_of_hyperbolic_range_eV": 0.0, "absorption_of_a_small_sphere_in_water_um2_per_um3": {"400 to 700 nm": 22, "700 to 1350 nm": 7.2}, "mean_interband_ε2_from_800_to_2500_nm": 18}, "structure": {"cell": {"a": 4.319, "c": 6.138}, "sites": [["Mg", "1a", 0, 0, 0], ["Mg", "1b", 0, 0, 0.5], ["Mg", "1c", 0.5, 0.5, 0], ["Rh", "4i", 0, 0.5, 0.259], ["Ga", "1d", 0.5, 0.5, 0.5]], "relaxed_in": "r²SCAN", "starting_structure": "a calculated one from the Open Quantum Materials Database"}, "ground_state": {"method": "r²SCAN", "program": "dft", "energy_above_hull_meV_per_atom": 1, "magnetic_order": "none"}, "notes_on_the_results": {"notes": ["The free electrons' plasma energy is 6.35 eV (6.3 across c and 6.4 along c). The mean ε₁ first rises through zero at 4.46 eV, but with an ε₂ of 5.1 that is too damped to count as a plasmon. The lowest zero that is sharp, or has little loss, is the plasmon at 16.81 eV.", "Up to 8 eV, the mean ε₂ of the transitions between bands has local peaks of 14 at 2.0 eV and 6.8 at 5.3 eV. It is already over 1 at 0.3 eV, the lowest energy that is looked at, so no onset is given. A clear window, in which it stays under 1 just above the plasmon, is looked for only where the plasmon lies under 5 eV.", "Between 0.5 and 5 eV, a small sphere of it in water absorbs with its most prominent peak at 4.28 eV, where its cross-section for each volume is 68 μm² per μm³ and ε is −0.75 + 5.2i. The sphere's plasmon needs ε₁ near −3.5 and a small ε₂.", "From 6.63 eV to 7.00 eV, ε₁ is negative for one polarisation and positive for another, and that is the widest of several such stretches. But to count as hyperbolic it has to be larger in size than ε₂ in both, and no such range is 0.05 eV wide. Within that stretch it comes nearest at 6.86 eV, where ε is 0.12 + 3.8i across c and −0.12 + 3.8i along c."]}, "run_times": {"this_property": ["r²SCAN single point with independent-particle optics (8 atoms, 490 k-points, 245-point k-mesh for the optics, 113 bands, k·p interpolation between the k-points): 71 s on 4 vCPUs (AMD EPYC)."]}}